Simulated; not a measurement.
{"defect": "a vacancy of Al", "place": "3.4 Å into the Al₀.₂₅Ga₀.₇₅N from interface 1, the Ga face, (0001), of Al₀.₂₅Ga₀.₇₅N under Al₂O₃", "stack": "Al₂O₃ on Al₀.₂₅Ga₀.₇₅N(0001)", "series": ["the Al vacancy in a stack of Al₂O₃ on Al₀.₂₅Ga₀.₇₅N(0001), by its depth at interface 1, the Ga face, (0001), of Al₀.₂₅Ga₀.₇₅N under Al₂O₃"], "model": "The clean cell has 285 atoms and is 11.5 × 11.5 Å in the plane. It repeats 13 Å of Al₀.₂₅Ga₀.₇₅N and 11 Å of amorphous Al₂O₃, with no vacuum. The cell is a periodic stack of 13 Å of Al₀.₂₅Ga₀.₇₅N(0001), at GaN's r²SCAN lattice in the plane, and 11 Å of amorphous Al₂O₃, of about 3.2 g/cm³. The alloy's Al atoms lie at random, while its band edges are those of an ordered crystal. The channel's two faces have 12 N–Al, 10 Ga–O, 4 Al–O, 3 N–H and 1 Ga–H bonds. The film has just enough oxygen to close every shell. The learned potentials NEP89 and PET-MAD melted the film and cooled it over about 110 ps, with restraints that kept the faces' chosen bonds, the layers and a small dipole, and hindered its crystallising. It was chosen from several such quenches for a clean gap and a weak field in the channel, in r²SCAN, as Al₂O₃ on GaN(0001), whose elements were then changed. r²SCAN made and undid 24 defects in it, to let it settle, and relaxed its atoms and its period. A real interface has many local structures, and this is only one model. The disorder of so small a cell leaves a built-in field of about 0.6 V/nm in the film, in HSE06, which shifts its levels with depth. The Al₂O₃ has partly ordered, following the crystal, with its O in five planes, so it is no true glass, though its band edges are taken as the glass's.", "method": "Plane-wave PAW DFT in our DFT code, with waves that fade out about a cutoff of 510 eV and end at 561, the one k-point (¼, ¼, ¼) and 0.01 eV of Gaussian smearing. The meta-GGA r²SCAN and the screened hybrid HSE06 each relaxed all the atoms, at a fixed lattice. The learned potential PET-MAD, which knows no charge, relaxed 86 starts near this site and proposed 32 forms. Rough neutral single points, and then the relaxed states' orbitals, suggested which charges could be stable with the Fermi level between about -0.2 and 4.0 eV on HSE06's scale below. No charge past ±4 was tried, nor past ±2 in a cell that differs from the clean one only by an O atom or an added H. r²SCAN relaxed the likeliest forms, and some that were built by rule, with the charge +4, +3, +2, +1, 0, −1, −2 or −3. In each charge that it held, it also relaxed any new form among the lowest two that another learned potential found from those forms and 32 or more distortions. That search had two rounds, whose starts and forms are counted together, repeats included. The second had more and other distortions, and handed up to twice as many forms to r²SCAN. HSE06 relaxed the lowest of them and further starts, with the charge +4, +3, +2, +1, 0, −1, −2 or −3. Each charge's lowest state was then solved again, in every functional, with a free spin and a search for lower electronic states. A charge counts only if it stays at the defect. Its periodic images are removed by this study's own solution of Komsa and Pasquarello's model, with a Gaussian charge and a fitted dipole between layers of calculated permittivity, lined up at the far atoms. As a check, HSE06 relaxed each state again in a cell of twice the area, without that search. A layer's band edges are calculated apart, in the same functional on a k-mesh, and lined up by the potential at its inner atoms. They are the bulk material's, and lack a thin layer's confinement, though a monolayer's are those of the lone sheet. A crystal's have r²SCAN's shift from spin–orbit coupling, which nothing else has, and a glass's lie in the tails of its bands. No energy has vibrations or temperature.", "known_errors": "Against 10 measured levels of dangling bonds at Si and SiC under SiO₂, HSE06 was 0.58 eV off on average (28% of the gap). That failed our check, as it did no better between like cases than predicting no change. On Si its +1/0 levels were on average 0.31 eV too low (28%), and its 0/−1 levels 0.13 eV too high (12%). On SiC those of a C adatom over a second-layer C, which may not be the measured centre, were 2.01 eV too high (62%). On the hollow site, which was tried afterwards, its +1/0 level was 0.43 eV too low (13%), and its 0/−1 level 0.92 eV too high (28%). Against 46 measured levels of main-group defects in bulk crystals, placed in the middle of such stacks' channels, HSE06 gave a value for 43, and was 0.13 eV off on average (7% of the gap). That missed our marks, but beat predicting no change between like cases. Against 24 measured levels of transition metals placed likewise, HSE06 was 0.18 eV off on average (13% of the gap). That passed our check. Against 9 measured levels in insulators, which are less surely assigned, HSE06 gave a value for 7, and was 0.54 eV off on average (8% of the insulator's calculated gap), mostly too low. That missed our marks, but beat predicting no change between like cases. Against 36 measured valence offsets at insulators, HSE06 was 0.73 eV off on average (36% of their size), mostly too low. That missed our marks, but beat predicting no change between like cases. HSE06's isotropic hyperfine couplings were a median of 22% from 9 measured ones. That missed our marks, but beat predicting no change between like cases. This stack's HSE06 barrier for holes from Al₀.₂₅Ga₀.₇₅N into amorphous Al₂O₃, at its (0001) face, is 0.77 eV (77%) under the median of 2 laboratories' measurements. This stack's HSE06 barrier for electrons from Al₀.₂₅Ga₀.₇₅N into amorphous Al₂O₃, at its (0001) face, is 0.64 eV (30%) under one laboratory's measurement. A 4×4 k-mesh moved r²SCAN's formation energies of seven defects by up to 0.03 eV (about 1%) in a stack on Si that is 12 Å wide, and a Si vacancy's by 0.18 eV (about 5%) in one of 11 Å. The search for forms had one round unless the method says two, and it can miss a lower one, above all in a glass. After one round, a harder search put some charge over 0.1 eV lower in r²SCAN in 18 of 70 random defects, by 0.55 eV on average (19% of those formation energies) and up to 1.3. After two, a third round did so in 8 of 50 others, by 0.47 eV on average (23% of those formation energies) and up to 1.0. A state with fewer than two unpaired electrons had our DFT code's light search for lower electronic states, and its standard one lowered none of 180 such states. In 139 defects, VASP's r²SCAN levels on the same structures differed by 0.02 eV on average (0.8% of the first layer's HSE06 gap).", "notes": ["In HSE06's charge +4, +3 and +2 a neighbouring N has moved into the vacant site and left its own, which makes another defect. So a level between such a charge and another joins two different defects.", "In charge +4 the atoms ended in different forms in HSE06 and r²SCAN, so part of their difference is one of structure.", "HSE06's charge +1 has opposed spins, and is a broken-symmetry state."], "conventions": "Edges, levels and orbitals count from each functional's own valence edge of Al₀.₂₅Ga₀.₇₅N, where that layer comes nearest to the defect. A formation energy has the Fermi level there, and exchanges atoms with fcc Al. A solid element has its r²SCAN structure, a dense k-mesh, and no spin unless it's Cr, Mn, Fe, Co or Ni. A hybrid's energy for a metal is a doubtful zero, as the program often warned there of an unstable state, and its search lowered Co and Ni by 0.1 to 0.3 eV an atom. Atoms keep their numbers in the clean stack. The near atoms' places count from the defect's centre, with z across the layers. Each is at its periodic image nearest that, so a bond may cross the cell's edge. An IAO charge is an atom's charge in our DFT code's intrinsic atomic orbitals. A distortion includes any shift of whole layers against each other, which so small a cell can exaggerate.", "the_site_in_the_clean_stack_in_HSE06": {"atoms": [{"atom": "Al106", "bonds_angstrom": ["N 1.888", "N 1.912", "N 1.913", "N 1.953"], "bond_angles_degrees": [108.8, 108.9, 109.1, 109.7, 109.8, 110.5], "iao_charge": 1.08}], "distances_between_its_neighbours_angstrom": [3.1, 3.11, 3.11, 3.12, 3.16, 3.18]}, "band_edges_eV": {"HSE06": {"Al₀.₂₅Ga₀.₇₅N": {"valence": 0.0, "conduction": 3.71}, "amorphous Al₂O₃": {"valence": -0.21, "conduction": 5.22}}, "HISS": {"Al₀.₂₅Ga₀.₇₅N": {"valence": 0.0, "conduction": 4.6}, "amorphous Al₂O₃": {"valence": -0.44, "conduction": 6.07}}, "TASK": {"Al₀.₂₅Ga₀.₇₅N": {"valence": 0.0, "conduction": 3.67}, "amorphous Al₂O₃": {"valence": -0.06, "conduction": 6.06}}, "r²SCAN": {"Al₀.₂₅Ga₀.₇₅N": {"valence": 0.0, "conduction": 2.89}, "amorphous Al₂O₃": {"valence": 0.04, "conduction": 4.41}}, "G₀W₀ from HSE06, in the bulk crystal, on HSE06's scale, with no like correction to the defect's levels": {"known_error": "G₀W₀'s edges aren't shown to be better than the hybrids'. It has no vertex terms or vibrations, its gap of Si is 1.41 eV, or 26% over the 1.12 measured at room temperature, and a start from r²SCAN made seven crystals' gaps 6 to 15% narrower.", "Al₀.₂₅Ga₀.₇₅N": {"valence": -0.83, "conduction": 3.65}}}, "lowest held charges as the Fermi level rises through the gap of Al₀.₂₅Ga₀.₇₅N": {"HSE06": ["+4", "+3", "+1", "0", "−1", "−2", "−3"], "HISS": ["+4", "+1", "0", "−1", "−2", "−3"], "TASK": ["+3", "0", "−1", "−2", "−3"], "r²SCAN": ["+3", "+1", "0", "−1", "−2", "−3"]}, "charge_transition_levels": [{"charges": "+4/+3", "eV": {"HSE06": 0.28, "HISS": 0.85, "TASK": -0.77, "r²SCAN": -0.47}, "against Al₀.₂₅Ga₀.₇₅N": {"in the gap": ["HSE06", "HISS"], "under the valence edge": ["TASK", "r²SCAN"]}, "in_HSE06": {"both_charges_can_be_the_lowest": true, "mass_weighted_distortion_angstrom_root_u": 9.5, "note": "The two charges differ in their bonds, so the distortion and any relaxation energy include that rebonding, which may have a barrier.", "from the edges of Al₀.₂₅Ga₀.₇₅N, eV": {"over_valence": 0.28, "under_conduction": 3.43}, "from the edges of amorphous Al₂O₃, eV": {"over_valence": 0.5, "under_conduction": 4.94}, "at the fixed atoms of charge +4": {"vertical_level_eV": 1.3}, "at the fixed atoms of charge +3": {"vertical_level_eV": -0.73}, "eV in a cell of twice the area": 0.18}}, {"charges": "+3/+2", "eV": {"HSE06": 0.9, "HISS": 1.16, "TASK": 0.76, "r²SCAN": 0.52}, "against Al₀.₂₅Ga₀.₇₅N": {"in the gap": ["HSE06", "HISS", "TASK", "r²SCAN"]}, "in_HSE06": {"both_charges_can_be_the_lowest": false, "mass_weighted_distortion_angstrom_root_u": 6.8, "note": "The two charges differ in their bonds, so the distortion and any relaxation energy include that rebonding, which may have a barrier.", "from the edges of Al₀.₂₅Ga₀.₇₅N, eV": {"over_valence": 0.9, "under_conduction": 2.81}, "from the edges of amorphous Al₂O₃, eV": {"over_valence": 1.12, "under_conduction": 4.32}, "at the fixed atoms of charge +3": {"vertical_level_eV": 2.09, "relaxation_energy_eV": 1.19}, "at the fixed atoms of charge +2": {"vertical_level_eV": 0.0, "relaxation_energy_eV": 0.9}, "eV in a cell of twice the area": 0.8}}, {"charges": "+3/+1", "eV": {"HSE06": 0.82, "HISS": 0.8, "TASK": 0.29, "r²SCAN": 0.17}, "against Al₀.₂₅Ga₀.₇₅N": {"in the gap": ["HSE06", "HISS", "TASK", "r²SCAN"]}, "in_HSE06": {"both_charges_can_be_the_lowest": true, "mass_weighted_distortion_angstrom_root_u": 12.1, "note": "The two charges differ in their bonds, so the distortion and any relaxation energy include that rebonding, which may have a barrier.", "from the edges of Al₀.₂₅Ga₀.₇₅N, eV": {"over_valence": 0.82, "under_conduction": 2.9}, "from the edges of amorphous Al₂O₃, eV": {"over_valence": 1.03, "under_conduction": 4.4}, "eV in a cell of twice the area": 0.79}}, {"charges": "+2/+1", "eV": {"HSE06": 0.74, "HISS": 0.44, "TASK": -0.18, "r²SCAN": -0.18}, "against Al₀.₂₅Ga₀.₇₅N": {"in the gap": ["HSE06", "HISS"], "under the valence edge": ["TASK", "r²SCAN"]}, "in_HSE06": {"both_charges_can_be_the_lowest": false, "mass_weighted_distortion_angstrom_root_u": 10.9, "note": "The two charges differ in their bonds, so the distortion and any relaxation energy include that rebonding, which may have a barrier.", "from the edges of Al₀.₂₅Ga₀.₇₅N, eV": {"over_valence": 0.74, "under_conduction": 2.98}, "from the edges of amorphous Al₂O₃, eV": {"over_valence": 0.95, "under_conduction": 4.49}, "at the fixed atoms of charge +2": {"vertical_level_eV": 2.72, "relaxation_energy_eV": 1.98}, "eV in a cell of twice the area": 0.78}}, {"charges": "+1/0", "eV": {"HSE06": 0.85, "HISS": 1.42, "TASK": 0.16, "r²SCAN": 0.18}, "against Al₀.₂₅Ga₀.₇₅N": {"in the gap": ["HSE06", "HISS", "TASK", "r²SCAN"]}, "in_HSE06": {"both_charges_can_be_the_lowest": true, "mass_weighted_distortion_angstrom_root_u": 1.7, "from the edges of Al₀.₂₅Ga₀.₇₅N, eV": {"over_valence": 0.85, "under_conduction": 2.87}, "from the edges of amorphous Al₂O₃, eV": {"over_valence": 1.06, "under_conduction": 4.38}, "at the fixed atoms of charge +1": {"vertical_level_eV": 1.31, "relaxation_energy_eV": 0.47}, "at the fixed atoms of charge 0": {"vertical_level_eV": 0.23, "relaxation_energy_eV": 0.62}, "eV in a cell of twice the area": 0.84}}, {"charges": "0/−1", "eV": {"HSE06": 1.39, "HISS": 1.84, "TASK": 0.86, "r²SCAN": 0.91}, "against Al₀.₂₅Ga₀.₇₅N": {"in the gap": ["HSE06", "HISS", "TASK", "r²SCAN"]}, "in_HSE06": {"both_charges_can_be_the_lowest": true, "mass_weighted_distortion_angstrom_root_u": 2.3, "from the edges of Al₀.₂₅Ga₀.₇₅N, eV": {"over_valence": 1.39, "under_conduction": 2.33}, "from the edges of amorphous Al₂O₃, eV": {"over_valence": 1.6, "under_conduction": 3.84}, "at the fixed atoms of charge 0": {"vertical_level_eV": 2.09, "relaxation_energy_eV": 0.7}, "at the fixed atoms of charge −1": {"vertical_level_eV": 0.77, "relaxation_energy_eV": 0.62}, "eV in a cell of twice the area": 1.41}}, {"charges": "−1/−2", "eV": {"HSE06": 1.87, "HISS": 2.36, "TASK": 1.34, "r²SCAN": 1.39}, "against Al₀.₂₅Ga₀.₇₅N": {"in the gap": ["HSE06", "HISS", "TASK", "r²SCAN"]}, "in_HSE06": {"both_charges_can_be_the_lowest": true, "mass_weighted_distortion_angstrom_root_u": 1.8, "from the edges of Al₀.₂₅Ga₀.₇₅N, eV": {"over_valence": 1.87, "under_conduction": 1.84}, "from the edges of amorphous Al₂O₃, eV": {"over_valence": 2.09, "under_conduction": 3.35}, "at the fixed atoms of charge −1": {"vertical_level_eV": 2.6, "relaxation_energy_eV": 0.73}, "at the fixed atoms of charge −2": {"vertical_level_eV": 1.26, "relaxation_energy_eV": 0.62}, "eV in a cell of twice the area": 1.88}}, {"charges": "−2/−3", "eV": {"HSE06": 2.49, "HISS": 3.01, "TASK": 2.0, "r²SCAN": 1.99}, "against Al₀.₂₅Ga₀.₇₅N": {"in the gap": ["HSE06", "HISS", "TASK", "r²SCAN"]}, "in_HSE06": {"both_charges_can_be_the_lowest": true, "mass_weighted_distortion_angstrom_root_u": 1.8, "from the edges of Al₀.₂₅Ga₀.₇₅N, eV": {"over_valence": 2.49, "under_conduction": 1.22}, "from the edges of amorphous Al₂O₃, eV": {"over_valence": 2.7, "under_conduction": 2.73}, "at the fixed atoms of charge −2": {"vertical_level_eV": 3.23, "relaxation_energy_eV": 0.74}, "at the fixed atoms of charge −3": {"vertical_level_eV": 1.84, "relaxation_energy_eV": 0.65}, "eV in a cell of twice the area": 2.49}}], "U = E(q+1) + E(q−1) − 2E(q), in eV, by q": {"+3": {"HSE06": 0.62, "HISS": 0.31, "TASK": 1.53, "r²SCAN": 0.99}, "+2": {"HSE06": -0.16, "HISS": -0.72, "TASK": -0.94, "r²SCAN": -0.7}, "+1": {"HSE06": 0.11, "HISS": 0.98, "TASK": 0.34, "r²SCAN": 0.36}, "0": {"HSE06": 0.54, "HISS": 0.42, "TASK": 0.7, "r²SCAN": 0.74}, "−1": {"HSE06": 0.48, "HISS": 0.52, "TASK": 0.49, "r²SCAN": 0.48}, "−2": {"HSE06": 0.62, "HISS": 0.64, "TASK": 0.66, "r²SCAN": 0.59}}, "charge_states": [{"charge": "+4", "formation_energy_eV": {"HSE06": 6.77, "HISS": 5.82, "r²SCAN": 9.2}, "in_HSE06": {"net_spin_moment_mu_B": 1, "atoms": [{"atom": "N91", "bonds_angstrom": {"N121": 1.257, "N92": 1.402}, "bond_angles_degrees": [121.4], "iao_charge": 0.11, "iao_charge_in_the_clean_stack": -0.91}, {"atom": "N92", "bonds_angstrom": {"N91": 1.402, "Al108": 1.992, "Ga107": 2.037, "Ga77": 2.185}, "bond_angles_degrees": [101.6, 101.9, 107.9, 108.8, 116.2, 119.2], "iao_charge": -0.57, "iao_charge_in_the_clean_stack": -0.96}, {"atom": "N103", "bonds_angstrom": {"Al115": 1.872, "Al88": 1.886, "Ga118": 1.929}, "bond_angles_degrees": [115.3, 115.6, 115.7], "iao_charge": -0.72, "iao_charge_in_the_clean_stack": -1.01}, {"atom": "N121", "bonds_angstrom": {"N91": 1.257, "Ga137": 2.03, "Al148": 2.11}, "bond_angles_degrees": [111.3, 118.5, 122.5], "iao_charge": -0.38, "iao_charge_in_the_clean_stack": -0.95}, {"atom": "Ga76", "bonds_angstrom": {"N75": 1.872, "N61": 1.875, "N65": 1.878}, "bond_angles_degrees": [119.4, 119.7, 120.2], "iao_charge": 0.9, "iao_charge_in_the_clean_stack": 0.85}, {"atom": "Ga110", "bonds_angstrom": {"N94": 1.858, "N98": 1.873, "N125": 1.886}, "bond_angles_degrees": [118.1, 118.3, 118.8], "iao_charge": 0.92, "iao_charge_in_the_clean_stack": 0.85}, {"atom": "Ga120", "bonds_angstrom": {"N105": 1.865, "N99": 1.871, "N135": 1.891}, "bond_angles_degrees": [116.5, 117.6, 119.6], "iao_charge": 0.92, "iao_charge_in_the_clean_stack": 0.85}, {"atom": "Ga136", "bonds_angstrom": {"O151": 1.777, "N135": 1.872, "N125": 1.885}, "bond_angles_degrees": [100.9, 119.5, 132.1], "iao_charge": 1.03, "iao_charge_in_the_clean_stack": 0.94}], "distances_across_the_defect_angstrom": {"N91–N121": 1.26, "N91–N92": 1.4, "N92–N121": 2.32, "N91–N103": 2.45, "N103–N121": 3.1, "N92–N103": 3.31}, "new_bonds_angstrom": {"N91–N92": 1.4, "N91–N121": 1.26}, "broken_bonds_angstrom": {"Ga76–N91": 4.05, "N91–Ga110": 3.81, "N91–Ga120": 3.99, "N121–Ga136": 3.17}, "largest_move_of_a_host_atom_angstrom": {"within 5 Å": 2.39, "beyond": 0.24}, "hirshfeld_spins": {"N103": 0.65}, "hyperfine_couplings_MHz": [{"atom": "N103", "isotope": "N-14", "isotropic": 38.6, "principal_values": [3.2, 3.9, 108.7]}, {"atom": "N91", "isotope": "N-14", "isotropic": 77.2, "principal_values": [67.3, 71.8, 92.4]}, {"atom": "Al115", "isotope": "Al-27", "isotropic": -26.4, "principal_values": [-28.0, -27.6, -23.5]}, {"atom": "Al88", "isotope": "Al-27", "isotropic": -24.3, "principal_values": [-26.3, -25.7, -21.0]}], "localised_orbitals": [{"eV": -1.3, "spin": "up", "filling": 1.0, "share_on_the_near_atoms": 0.38, "largest_shares": {"N91": 0.11, "N121": 0.08, "N92": 0.07, "N103": 0.06}}, {"eV": 1.09, "spin": "down", "filling": 0.0, "share_on_the_near_atoms": 0.84, "largest_shares": {"N103": 0.46, "N91": 0.14, "N121": 0.09}}, {"eV": 1.55, "spin": "up", "filling": 0.0, "share_on_the_near_atoms": 0.73, "largest_shares": {"N91": 0.23, "N121": 0.16, "Ga110": 0.09, "Ga120": 0.09}}, {"eV": 1.65, "spin": "down", "filling": 0.0, "share_on_the_near_atoms": 0.69, "largest_shares": {"N91": 0.14, "Ga120": 0.13, "Ga110": 0.12, "N103": 0.08}}], "included_correction_for_periodic_images_eV": 1.59, "near_atoms_angstrom": {"N91": [0.39, 0.36, 0.22], "N121": [0.29, 0.43, 1.47], "N92": [1.62, 0.54, -0.42], "N103": [-1.54, 1.46, -0.81], "Al148": [-1.37, 1.33, 2.42], "Ga77": [1.69, 0.51, -2.61], "Ga107": [3.08, -0.79, 0.06], "N61": [-0.07, 0.07, -3.22], "Al115": [-3.13, 0.79, -0.1], "Ga118": [-0.91, 3.12, -0.04], "Al108": [2.27, 2.38, -0.01], "Al88": [-1.37, 1.32, -2.69], "Ga137": [1.98, 0.65, 2.57], "Ga120": [-2.53, -2.35, 0.04], "Ga110": [1.2, -3.36, 0.15], "Ga76": [-0.48, -1.76, -3.12], "N135": [-2.12, -2.28, 1.88], "Ga136": [-0.5, -2.33, 2.81], "N98": [2.66, -2.54, -0.69], "N99": [-3.56, -0.96, -0.68], "N125": [1.0, -3.15, 2.02], "N65": [0.91, -3.03, -3.19], "N75": [-2.26, -2.31, -3.21], "N105": [-2.62, -4.05, -0.73], "N94": [0.45, -4.85, -0.66], "O151": [-0.12, -2.53, 4.53]}}, "change of HSE06's formation energy in a cell of twice the area, eV": 0.15, "higher_forms_without_the_electronic_search": {"HSE06": [{"eV_higher": 0.14, "net_spin_moment_mu_B": 1, "new_bonds_angstrom": {"N91–N92": 1.13}, "broken_bonds_angstrom": {"Ga76–N91": 3.38, "Ga77–N92": 2.9, "N91–Ga110": 3.55, "N91–Ga120": 3.8, "N92–Ga107": 2.54}}], "r²SCAN": [{"eV_higher": 0.06, "net_spin_moment_mu_B": 1, "new_bonds_angstrom": {"N43–Al88": 2.21, "N91–N103": 1.14}, "broken_bonds_angstrom": {"Ga76–N91": 3.25, "Al88–N103": 3.03, "N91–Ga110": 3.83, "N91–Ga120": 3.32, "N103–Ga118": 2.38}}, {"eV_higher": 0.23, "net_spin_moment_mu_B": 1, "new_bonds_angstrom": {"N91–N92": 1.13}, "broken_bonds_angstrom": {"Ga76–N91": 2.79, "Ga77–N92": 3.41, "N91–Ga110": 2.39, "N92–Ga107": 3.32, "N92–Al108": 3.76}}]}}, {"charge": "+3", "formation_energy_eV": {"HSE06": 7.05, "HISS": 6.66, "r²SCAN": 8.73}, "in_HSE06": {"net_spin_moment_mu_B": 0, "atoms": [{"atom": "N91", "bonds_angstrom": {"N92": 1.127}, "iao_charge": 0.16, "iao_charge_in_the_clean_stack": -0.91}, {"atom": "N92", "bonds_angstrom": {"N91": 1.127, "Al108": 2.116}, "bond_angles_degrees": [141.4], "iao_charge": -0.14, "iao_charge_in_the_clean_stack": -0.96}, {"atom": "N103", "bonds_angstrom": {"Al88": 1.837, "Al115": 1.844, "Ga118": 1.894}, "bond_angles_degrees": [109.0, 113.3, 114.3], "iao_charge": -0.97, "iao_charge_in_the_clean_stack": -1.01}, {"atom": "N121", "bonds_angstrom": {"Al148": 1.842, "Ga137": 1.87, "Ga136": 1.887}, "bond_angles_degrees": [113.8, 114.3, 117.7], "iao_charge": -0.95, "iao_charge_in_the_clean_stack": -0.95}, {"atom": "Ga76", "bonds_angstrom": {"N75": 1.869, "N65": 1.877, "N61": 1.879}, "bond_angles_degrees": [119.0, 119.7, 119.9], "iao_charge": 0.91, "iao_charge_in_the_clean_stack": 0.85}, {"atom": "Ga77", "bonds_angstrom": {"N63": 1.864, "N62": 1.878, "N61": 1.883}, "bond_angles_degrees": [117.1, 120.1, 121.1], "iao_charge": 0.89, "iao_charge_in_the_clean_stack": 0.85}, {"atom": "Ga110", "bonds_angstrom": {"N125": 1.858, "N94": 1.869, "N98": 1.902}, "bond_angles_degrees": [115.0, 119.4, 120.6], "iao_charge": 0.91, "iao_charge_in_the_clean_stack": 0.85}, {"atom": "Ga120", "bonds_angstrom": {"N135": 1.859, "N105": 1.884, "N99": 1.886}, "bond_angles_degrees": [117.5, 117.6, 118.6], "iao_charge": 0.9, "iao_charge_in_the_clean_stack": 0.85}], "distances_across_the_defect_angstrom": {"N91–N92": 1.13, "N91–N103": 2.33, "N91–N121": 2.58, "N92–N103": 2.95, "N92–N121": 3.08, "N103–N121": 3.58}, "new_bonds_angstrom": {"N91–N92": 1.13}, "broken_bonds_angstrom": {"Ga76–N91": 3.45, "Ga77–N92": 2.76, "N91–Ga110": 3.49, "N91–Ga120": 3.83, "N92–Ga107": 2.53}, "largest_move_of_a_host_atom_angstrom": {"within 5 Å": 1.98, "beyond": 0.18}, "localised_orbitals": [{"eV": -0.75, "spin": "both", "filling": 1.0, "share_on_the_near_atoms": 0.58, "largest_shares": {"N103": 0.39}}, {"eV": -0.64, "spin": "both", "filling": 1.0, "share_on_the_near_atoms": 0.83, "largest_shares": {"N121": 0.65}}, {"eV": 1.85, "spin": "both", "filling": 0.0, "share_on_the_near_atoms": 0.74, "largest_shares": {"N91": 0.25, "N92": 0.13, "Ga110": 0.1, "Ga120": 0.07}}, {"eV": 2.49, "spin": "both", "filling": 0.0, "share_on_the_near_atoms": 0.81, "largest_shares": {"N91": 0.38, "N92": 0.26}}, {"eV": 2.58, "spin": "both", "filling": 0.0, "share_on_the_near_atoms": 0.63, "largest_shares": {"N91": 0.18, "Ga120": 0.12, "N92": 0.09, "Ga110": 0.08}}], "included_correction_for_periodic_images_eV": 0.84, "near_atoms_angstrom": {"N91": [0.47, 0.03, -0.31], "N92": [1.42, 0.61, -0.43], "N103": [-1.41, 1.33, -0.78], "N121": [-0.02, -0.05, 2.22], "Al148": [-1.33, 1.21, 2.54], "Al115": [-3.03, 0.78, -0.07], "Ga118": [-0.94, 3.0, -0.03], "Ga137": [1.71, 0.53, 2.62], "Al88": [-1.35, 1.31, -2.61], "Ga136": [-0.37, -1.83, 2.72], "N61": [-0.05, 0.06, -3.31], "Al108": [2.28, 2.49, 0.03], "Ga107": [3.29, -0.99, 0.14], "Ga120": [-2.51, -2.36, 0.07], "Ga110": [1.19, -3.35, 0.18], "Ga76": [-0.45, -1.76, -3.12], "Ga77": [1.77, 0.51, -3.16], "N135": [-2.13, -2.29, 1.89], "N99": [-3.53, -0.97, -0.68], "N98": [2.68, -2.57, -0.72], "N125": [0.98, -3.14, 2.01], "N65": [0.93, -3.03, -3.21], "N75": [-2.23, -2.32, -3.23], "N63": [2.21, 2.32, -3.28], "N62": [3.08, -0.82, -3.33], "N105": [-2.61, -4.06, -0.73], "N94": [0.45, -4.84, -0.67]}}, "change of HSE06's formation energy in a cell of twice the area, eV": 0.05, "higher_forms_without_the_electronic_search": {"r²SCAN": [{"eV_higher": 0.17, "net_spin_moment_mu_B": 0, "new_bonds_angstrom": {"N91–N92": 1.36, "N91–N103": 1.41}, "broken_bonds_angstrom": {"Ga76–N91": 3.36, "N91–Ga110": 3.74, "N91–Ga120": 3.71}}, {"eV_higher": 0.2, "net_spin_moment_mu_B": 0, "new_bonds_angstrom": {"N91–N103": 1.17}, "broken_bonds_angstrom": {"Ga76–N91": 3.4, "Al88–N103": 2.41, "N91–Ga110": 3.84, "N91–Ga120": 3.3, "N103–Ga118": 2.41}}, {"eV_higher": 0.23, "net_spin_moment_mu_B": 0, "new_bonds_angstrom": {"N91–N92": 1.15}, "broken_bonds_angstrom": {"Ga76–N91": 2.5, "Ga77–N92": 3.52, "N92–Ga107": 3.3, "N92–Al108": 3.83}}]}}, {"charge": "+2", "formation_energy_eV": {"HSE06": 7.96, "HISS": 7.83, "r²SCAN": 9.25}, "in_HSE06": {"net_spin_moment_mu_B": 1, "atoms": [{"atom": "N91", "bonds_angstrom": {"N92": 1.459, "N103": 1.462}, "bond_angles_degrees": [118.3], "iao_charge": -0.06, "iao_charge_in_the_clean_stack": -0.91}, {"atom": "N92", "bonds_angstrom": {"N91": 1.459, "Al108": 1.978, "Ga77": 2.031, "Ga107": 2.135}, "bond_angles_degrees": [99.4, 100.8, 104.7, 107.3, 116.2, 125.7], "iao_charge": -0.57, "iao_charge_in_the_clean_stack": -0.96}, {"atom": "N103", "bonds_angstrom": {"N91": 1.462, "Al88": 1.963, "Ga118": 2.034, "Al115": 2.105}, "bond_angles_degrees": [98.9, 103.1, 106.8, 108.0, 119.0, 119.6], "iao_charge": -0.61, "iao_charge_in_the_clean_stack": -1.01}, {"atom": "N121", "bonds_angstrom": {"Al148": 1.813, "Ga137": 1.857, "Ga136": 1.865}, "bond_angles_degrees": [114.7, 115.1, 119.9], "iao_charge": -0.97, "iao_charge_in_the_clean_stack": -0.95}, {"atom": "Ga76", "bonds_angstrom": {"N61": 1.872, "N65": 1.879, "N75": 1.88}, "bond_angles_degrees": [117.8, 118.8, 119.6], "iao_charge": 0.9, "iao_charge_in_the_clean_stack": 0.85}, {"atom": "Ga110", "bonds_angstrom": {"N125": 1.865, "N94": 1.875, "N98": 1.889}, "bond_angles_degrees": [115.6, 118.1, 120.1], "iao_charge": 0.91, "iao_charge_in_the_clean_stack": 0.85}, {"atom": "Ga120", "bonds_angstrom": {"N135": 1.86, "N105": 1.887, "N99": 1.888}, "bond_angles_degrees": [117.6, 117.8, 118.3], "iao_charge": 0.9, "iao_charge_in_the_clean_stack": 0.85}], "distances_across_the_defect_angstrom": {"N91–N92": 1.46, "N91–N103": 1.46, "N92–N103": 2.51, "N91–N121": 2.83, "N92–N121": 3.39, "N103–N121": 3.41}, "new_bonds_angstrom": {"N91–N92": 1.46, "N91–N103": 1.46}, "broken_bonds_angstrom": {"Ga76–N91": 3.19, "N91–Ga110": 3.73, "N91–Ga120": 3.67}, "largest_move_of_a_host_atom_angstrom": {"within 5 Å": 1.95, "beyond": 0.15}, "hirshfeld_spins": {"N91": 0.63}, "hyperfine_couplings_MHz": [{"atom": "Ga77", "isotope": "Ga-69", "isotropic": 185.7, "principal_values": [173.2, 174.0, 209.9]}, {"atom": "N91", "isotope": "N-14", "isotropic": 57.9, "principal_values": [16.9, 17.0, 139.8]}, {"atom": "Al88", "isotope": "Al-27", "isotropic": 54.0, "principal_values": [49.3, 49.9, 62.8]}, {"atom": "N121", "isotope": "N-14", "isotropic": 9.4, "principal_values": [6.7, 6.8, 14.8]}], "localised_orbitals": [{"eV": -0.49, "spin": "up", "filling": 1.0, "share_on_the_near_atoms": 0.76, "largest_shares": {"N121": 0.3, "N91": 0.17, "N92": 0.09, "N103": 0.09}}, {"eV": -0.04, "spin": "down", "filling": 1.0, "share_on_the_near_atoms": 0.85, "largest_shares": {"N121": 0.65}}, {"eV": 0.21, "spin": "up", "filling": 1.0, "share_on_the_near_atoms": 0.84, "largest_shares": {"N121": 0.38, "N91": 0.24, "N103": 0.06, "N92": 0.06}}, {"eV": 2.52, "spin": "down", "filling": 0.0, "share_on_the_near_atoms": 0.6, "largest_shares": {"Ga120": 0.17, "Ga110": 0.16, "Ga76": 0.12, "N91": 0.09}}, {"eV": 2.52, "spin": "up", "filling": 0.0, "share_on_the_near_atoms": 0.58, "largest_shares": {"Ga120": 0.18, "Ga110": 0.17, "Ga76": 0.11, "N91": 0.06}}, {"eV": 3.18, "spin": "down", "filling": 0.0, "share_on_the_near_atoms": 0.85, "largest_shares": {"N91": 0.49}}], "included_correction_for_periodic_images_eV": 0.39, "near_atoms_angstrom": {"N91": [0.04, 0.17, -0.53], "N92": [1.42, 0.6, -0.7], "N103": [-1.03, 1.14, -0.76], "N121": [-0.05, -0.05, 2.28], "Ga107": [2.93, -0.74, -0.01], "Al115": [-2.97, 0.71, -0.06], "Al148": [-1.32, 1.2, 2.58], "Ga118": [-0.84, 3.03, -0.01], "Ga137": [1.69, 0.52, 2.59], "Al108": [2.18, 2.31, -0.05], "Al88": [-1.27, 1.28, -2.7], "Ga77": [1.74, 0.53, -2.71], "Ga136": [-0.38, -1.83, 2.72], "N61": [-0.02, 0.06, -3.35], "Ga120": [-2.52, -2.39, 0.07], "Ga110": [1.16, -3.32, 0.16], "Ga76": [-0.44, -1.74, -3.05], "N135": [-2.15, -2.31, 1.89], "N98": [2.64, -2.54, -0.72], "N99": [-3.54, -0.99, -0.68], "N125": [0.96, -3.14, 2.0], "N65": [0.92, -3.03, -3.21], "N75": [-2.22, -2.32, -3.21], "N94": [0.44, -4.84, -0.67], "N105": [-2.62, -4.1, -0.73]}}, "change of HSE06's formation energy in a cell of twice the area, eV": -0.05, "higher_forms_without_the_electronic_search": {"HSE06": [{"eV_higher": 0.38, "net_spin_moment_mu_B": 1, "new_bonds_angstrom": {"N91–N92": 1.13}, "broken_bonds_angstrom": {"Ga76–N91": 2.57, "Ga77–N92": 3.33, "N91–Ga110": 2.42, "N92–Ga107": 3.12, "N92–Al108": 3.7}}], "r²SCAN": [{"eV_higher": 0.12, "net_spin_moment_mu_B": 1, "new_bonds_angstrom": {"N91–N92": 1.16}, "broken_bonds_angstrom": {"Ga76–N91": 2.46, "Ga77–N92": 3.33, "N92–Ga107": 3.13, "N92–Al108": 3.71}}, {"eV_higher": 0.27, "net_spin_moment_mu_B": 1, "new_bonds_angstrom": {"N91–N92": 1.39, "N91–N103": 1.43}, "broken_bonds_angstrom": {"Ga76–N91": 3.21, "N91–Ga110": 3.56, "N91–Ga120": 3.52}}, {"eV_higher": 0.3, "net_spin_moment_mu_B": 1, "new_bonds_angstrom": {"N91–N103": 1.26}, "broken_bonds_angstrom": {"N91–Ga110": 3.48, "N103–Ga118": 3.34}}]}}, {"charge": "+1", "formation_energy_eV": {"HSE06": 8.69, "HISS": 8.27, "r²SCAN": 9.07}, "in_HSE06": {"net_spin_moment_mu_B": 0, "atoms": [{"atom": "N91", "bonds_angstrom": {"Ga120": 1.93, "Ga110": 1.943, "Ga76": 1.949}, "bond_angles_degrees": [113.3, 116.0, 116.7], "iao_charge": -0.58, "iao_charge_in_the_clean_stack": -0.91}, {"atom": "N92", "bonds_angstrom": {"Al108": 1.889, "Ga107": 1.935, "Ga77": 1.955}, "bond_angles_degrees": [114.0, 115.8, 117.7], "iao_charge": -0.63, "iao_charge_in_the_clean_stack": -0.96}, {"atom": "N103", "bonds_angstrom": {"Al115": 1.894, "Al88": 1.902, "Ga118": 1.942}, "bond_angles_degrees": [114.9, 115.6, 117.1], "iao_charge": -0.68, "iao_charge_in_the_clean_stack": -1.01}, {"atom": "N121", "bonds_angstrom": {"Al148": 1.913, "Ga137": 1.955, "Ga136": 1.988}, "bond_angles_degrees": [117.0, 117.6, 121.4], "iao_charge": -0.61, "iao_charge_in_the_clean_stack": -0.95}], "distances_across_the_defect_angstrom": {"N91–N103": 3.6, "N91–N92": 3.61, "N92–N103": 3.65, "N91–N121": 3.71, "N92–N121": 3.82, "N103–N121": 3.83}, "largest_move_of_a_host_atom_angstrom": {"within 5 Å": 0.45, "beyond": 0.08}, "hirshfeld_spins": {"N121": -0.8, "N91": 0.76, "N92": 0.75, "N103": -0.74}, "localised_orbitals": [{"eV": 1.43, "spin": "up", "filling": 0.0, "share_on_the_near_atoms": 0.83, "largest_shares": {"N103": 0.46, "N121": 0.24}}, {"eV": 1.44, "spin": "down", "filling": 0.0, "share_on_the_near_atoms": 0.82, "largest_shares": {"N92": 0.46, "N91": 0.24}}, {"eV": 1.85, "spin": "up", "filling": 0.0, "share_on_the_near_atoms": 0.86, "largest_shares": {"N121": 0.51, "N103": 0.25}}], "included_correction_for_periodic_images_eV": 0.1, "near_atoms_angstrom": {"N91": [-0.46, -2.0, -0.72], "N92": [2.02, 0.62, -0.75], "N103": [-1.53, 1.44, -0.81], "N121": [-0.04, -0.03, 2.4], "Ga120": [-2.23, -2.28, -0.01], "Al148": [-1.41, 1.29, 2.56], "Ga107": [3.1, -0.81, -0.01], "Ga137": [1.81, 0.56, 2.59], "Ga76": [-0.43, -1.77, -2.65], "Ga118": [-0.9, 3.09, -0.02], "Al115": [-3.13, 0.75, -0.06], "N61": [-0.02, 0.04, -3.22], "Ga110": [0.96, -3.1, 0.03], "Ga77": [1.78, 0.51, -2.69], "Al108": [2.26, 2.35, -0.05], "Al88": [-1.33, 1.3, -2.7], "Ga136": [-0.42, -1.96, 2.73]}}, "change of HSE06's formation energy in a cell of twice the area, eV": -0.01, "higher_forms_without_the_electronic_search": {"HSE06": [{"eV_higher": 0.04, "net_spin_moment_mu_B": 4}], "r²SCAN": [{"eV_higher": 0.04, "net_spin_moment_mu_B": 4}, {"eV_higher": 0.61, "net_spin_moment_mu_B": 0, "new_bonds_angstrom": {"N91–N92": 1.16}, "broken_bonds_angstrom": {"Ga76–N91": 3.15, "Ga77–N92": 2.57, "N91–Ga110": 3.17, "N91–Ga120": 3.52, "N92–Ga107": 2.4}}, {"eV_higher": 0.66, "net_spin_moment_mu_B": 0, "new_bonds_angstrom": {"N91–N92": 1.16}, "broken_bonds_angstrom": {"Ga76–N91": 2.44, "Ga77–N92": 3.17, "N92–Ga107": 3.03, "N92–Al108": 3.65}}, {"eV_higher": 0.74, "net_spin_moment_mu_B": 0, "new_bonds_angstrom": {"N91–N103": 1.25}, "broken_bonds_angstrom": {"N91–Ga110": 3.47, "N103–Ga118": 3.33}}, {"eV_higher": 0.94, "net_spin_moment_mu_B": 0, "new_bonds_angstrom": {"N91–N92": 1.37, "N91–N103": 1.42}, "broken_bonds_angstrom": {"Ga76–N91": 3.09, "N91–Ga110": 3.43, "N91–Ga120": 3.39}}, {"eV_higher": 1.09, "net_spin_moment_mu_B": 2, "new_bonds_angstrom": {"N91–N103": 1.34}, "broken_bonds_angstrom": {"Ga76–N91": 3.0, "N91–Ga110": 3.89, "N91–Ga120": 2.78}}, {"eV_higher": 1.63, "net_spin_moment_mu_B": 0}]}}, {"charge": "0", "formation_energy_eV": {"HSE06": 9.54, "HISS": 9.69, "r²SCAN": 9.25}, "in_HSE06": {"net_spin_moment_mu_B": 3, "atoms": [{"atom": "N91", "bonds_angstrom": {"Ga120": 1.922, "Ga110": 1.933, "Ga76": 1.936}, "bond_angles_degrees": [112.9, 116.1, 116.8], "iao_charge": -0.59, "iao_charge_in_the_clean_stack": -0.91}, {"atom": "N92", "bonds_angstrom": {"Al108": 1.88, "Ga107": 1.925, "Ga77": 1.941}, "bond_angles_degrees": [113.9, 115.5, 117.8], "iao_charge": -0.65, "iao_charge_in_the_clean_stack": -0.96}, {"atom": "N103", "bonds_angstrom": {"Al115": 1.833, "Al88": 1.838, "Ga118": 1.881}, "bond_angles_degrees": [112.0, 112.2, 113.9], "iao_charge": -0.98, "iao_charge_in_the_clean_stack": -1.01}, {"atom": "N121", "bonds_angstrom": {"Al148": 1.902, "Ga137": 1.942, "Ga136": 1.977}, "bond_angles_degrees": [117.2, 117.6, 121.5], "iao_charge": -0.62, "iao_charge_in_the_clean_stack": -0.95}], "distances_across_the_defect_angstrom": {"N91–N103": 3.46, "N92–N103": 3.51, "N91–N92": 3.58, "N103–N121": 3.68, "N91–N121": 3.69, "N92–N121": 3.8}, "largest_move_of_a_host_atom_angstrom": {"within 5 Å": 0.43, "beyond": 0.07}, "hirshfeld_spins": {"N121": 0.77, "N91": 0.73, "N92": 0.71, "N103": 0.2}, "hyperfine_couplings_MHz": [{"atom": "N91", "isotope": "N-14", "isotropic": 12.2, "principal_values": [-0.4, -0.4, 37.5]}, {"atom": "N121", "isotope": "N-14", "isotropic": 10.7, "principal_values": [-2.6, -2.4, 37.1]}, {"atom": "N92", "isotope": "N-14", "isotropic": 11.0, "principal_values": [-1.4, -1.2, 35.7]}, {"atom": "N103", "isotope": "N-14", "isotropic": 7.1, "principal_values": [3.6, 3.7, 14.1]}], "localised_orbitals": [{"eV": -0.02, "spin": "up", "filling": 1.0, "share_on_the_near_atoms": 0.52, "largest_shares": {"N103": 0.41, "N104": 0.08}}, {"eV": 0.48, "spin": "down", "filling": 1.0, "share_on_the_near_atoms": 0.77, "largest_shares": {"N103": 0.5}}, {"eV": 1.82, "spin": "down", "filling": 0.0, "share_on_the_near_atoms": 0.84, "largest_shares": {"N92": 0.23, "N121": 0.22, "N103": 0.17, "N91": 0.12}}, {"eV": 2.18, "spin": "down", "filling": 0.0, "share_on_the_near_atoms": 0.85, "largest_shares": {"N92": 0.39, "N121": 0.34}}, {"eV": 2.34, "spin": "down", "filling": 0.0, "share_on_the_near_atoms": 0.84, "largest_shares": {"N91": 0.53, "N121": 0.16}}], "included_correction_for_periodic_images_eV": 0.0, "near_atoms_angstrom": {"N103": [-1.43, 1.33, -0.75], "N91": [-0.45, -1.99, -0.72], "N92": [2.01, 0.61, -0.75], "N121": [-0.04, -0.03, 2.38], "Ga118": [-0.91, 3.01, -0.05], "Al115": [-3.04, 0.78, -0.09], "Al148": [-1.4, 1.29, 2.52], "Ga120": [-2.22, -2.26, -0.02], "Al88": [-1.31, 1.28, -2.58], "Ga137": [1.8, 0.56, 2.56], "Ga107": [3.09, -0.8, -0.02], "Ga76": [-0.42, -1.75, -2.64], "Ga110": [0.96, -3.09, 0.02], "N61": [-0.02, 0.04, -3.24], "Ga77": [1.77, 0.51, -2.67], "Al108": [2.25, 2.35, -0.05], "Ga136": [-0.42, -1.94, 2.71]}}, "change of HSE06's formation energy in a cell of twice the area, eV": -0.01, "higher_forms_without_the_electronic_search": {"HSE06": [{"eV_higher": 0.03, "net_spin_moment_mu_B": 1}], "r²SCAN": [{"eV_higher": 0.1, "net_spin_moment_mu_B": 1}]}}, {"charge": "−1", "formation_energy_eV": {"HSE06": 10.93, "HISS": 11.53, "r²SCAN": 10.16}, "in_HSE06": {"net_spin_moment_mu_B": 2, "atoms": [{"atom": "N91", "bonds_angstrom": {"Ga120": 1.923, "Ga76": 1.929, "Ga110": 1.933}, "bond_angles_degrees": [113.6, 116.9, 117.3], "iao_charge": -0.57, "iao_charge_in_the_clean_stack": -0.91}, {"atom": "N92", "bonds_angstrom": {"Al108": 1.884, "Ga107": 1.928, "Ga77": 1.937}, "bond_angles_degrees": [114.8, 116.1, 117.8], "iao_charge": -0.63, "iao_charge_in_the_clean_stack": -0.96}, {"atom": "N103", "bonds_angstrom": {"Al88": 1.806, "Al115": 1.814, "Ga118": 1.864}, "bond_angles_degrees": [111.9, 113.6, 115.6], "iao_charge": -1.04, "iao_charge_in_the_clean_stack": -1.01}, {"atom": "N121", "bonds_angstrom": {"Al148": 1.82, "Ga137": 1.849, "Ga136": 1.877}, "bond_angles_degrees": [115.5, 117.0, 119.6], "iao_charge": -0.98, "iao_charge_in_the_clean_stack": -0.95}], "distances_across_the_defect_angstrom": {"N91–N103": 3.52, "N92–N103": 3.56, "N91–N121": 3.6, "N91–N92": 3.61, "N103–N121": 3.64, "N92–N121": 3.71}, "largest_move_of_a_host_atom_angstrom": {"within 5 Å": 0.34, "beyond": 0.16}, "hirshfeld_spins": {"N91": 0.75, "N92": 0.74}, "hyperfine_couplings_MHz": [{"atom": "N91", "isotope": "N-14", "isotropic": 18.7, "principal_values": [-0.9, -0.8, 57.7]}, {"atom": "N92", "isotope": "N-14", "isotropic": 16.8, "principal_values": [-2.5, -2.3, 55.1]}, {"atom": "Al108", "isotope": "Al-27", "isotropic": -14.4, "principal_values": [-15.1, -14.8, -13.2]}, {"atom": "N103", "isotope": "N-14", "isotropic": 3.7, "principal_values": [1.9, 2.2, 7.0]}], "localised_orbitals": [{"eV": 0.52, "spin": "up", "filling": 1.0, "share_on_the_near_atoms": 0.77, "largest_shares": {"N121": 0.46, "N103": 0.2}}, {"eV": 0.52, "spin": "down", "filling": 1.0, "share_on_the_near_atoms": 0.77, "largest_shares": {"N121": 0.43, "N103": 0.18}}, {"eV": 0.84, "spin": "up", "filling": 1.0, "share_on_the_near_atoms": 0.81, "largest_shares": {"N103": 0.43, "N121": 0.28}}, {"eV": 1.05, "spin": "down", "filling": 1.0, "share_on_the_near_atoms": 0.83, "largest_shares": {"N103": 0.43, "N121": 0.28}}, {"eV": 2.36, "spin": "down", "filling": 0.0, "share_on_the_near_atoms": 0.83, "largest_shares": {"N92": 0.52, "N91": 0.14}}, {"eV": 2.7, "spin": "down", "filling": 0.0, "share_on_the_near_atoms": 0.83, "largest_shares": {"N91": 0.55, "N92": 0.17}}], "included_correction_for_periodic_images_eV": 0.12, "near_atoms_angstrom": {"N103": [-1.46, 1.35, -0.78], "N91": [-0.45, -2.01, -0.73], "N92": [2.03, 0.61, -0.75], "N121": [-0.03, -0.04, 2.26], "Al148": [-1.34, 1.21, 2.5], "Ga137": [1.71, 0.51, 2.51], "Ga118": [-0.93, 2.98, -0.05], "Al115": [-3.03, 0.78, -0.09], "Ga120": [-2.22, -2.25, -0.01], "Al88": [-1.33, 1.29, -2.58], "Ga76": [-0.43, -1.75, -2.64], "Ga107": [3.09, -0.81, -0.01], "Ga110": [0.96, -3.1, 0.04], "Ga77": [1.76, 0.51, -2.67], "Al108": [2.24, 2.34, -0.04], "N61": [-0.02, 0.05, -3.25], "Ga136": [-0.39, -1.84, 2.67]}}, "change of HSE06's formation energy in a cell of twice the area, eV": 0.01, "higher_forms_without_the_electronic_search": {"r²SCAN": [{"eV_higher": 0.71, "net_spin_moment_mu_B": 0}]}}, {"charge": "−2", "formation_energy_eV": {"HSE06": 12.8, "HISS": 13.9, "r²SCAN": 11.55}, "in_HSE06": {"net_spin_moment_mu_B": 1, "atoms": [{"atom": "N91", "bonds_angstrom": {"Ga120": 1.918, "Ga76": 1.925, "Ga110": 1.929}, "bond_angles_degrees": [113.8, 117.3, 117.8], "iao_charge": -0.57, "iao_charge_in_the_clean_stack": -0.91}, {"atom": "N92", "bonds_angstrom": {"Al108": 1.805, "Ga107": 1.85, "Ga77": 1.857}, "bond_angles_degrees": [112.0, 113.4, 116.3], "iao_charge": -0.98, "iao_charge_in_the_clean_stack": -0.96}, {"atom": "N103", "bonds_angstrom": {"Al88": 1.797, "Al115": 1.798, "Ga118": 1.853}, "bond_angles_degrees": [113.5, 113.7, 117.0], "iao_charge": -1.06, "iao_charge_in_the_clean_stack": -1.01}, {"atom": "N121", "bonds_angstrom": {"Al148": 1.81, "Ga137": 1.845, "Ga136": 1.864}, "bond_angles_degrees": [116.0, 118.1, 121.0], "iao_charge": -0.98, "iao_charge_in_the_clean_stack": -0.95}, {"atom": "Al196", "bonds_angstrom": {"O181": 1.783, "O152": 1.817, "O153": 1.83, "O163": 1.849}, "bond_angles_degrees": [95.2, 102.3, 105.2, 117.0, 117.6, 117.8], "iao_charge": 1.35, "iao_charge_in_the_clean_stack": 1.34}, {"atom": "O234", "bonds_angstrom": {"Al276": 1.734, "Al189": 1.786, "Al209": 1.813}, "bond_angles_degrees": [98.2, 126.3, 131.4], "iao_charge": -0.91, "iao_charge_in_the_clean_stack": -0.89}], "distances_across_the_defect_angstrom": {"N92–N103": 3.53, "N91–N92": 3.54, "N91–N103": 3.56, "N91–N121": 3.64, "N92–N121": 3.66, "N103–N121": 3.7}, "broken_bonds_angstrom": {"Al196–O234": 2.58}, "largest_move_of_a_host_atom_angstrom": {"within 5 Å": 0.36, "beyond": 0.22}, "hirshfeld_spins": {"N91": 0.76}, "hyperfine_couplings_MHz": [{"atom": "N91", "isotope": "N-14", "isotropic": 38.2, "principal_values": [-1.3, -1.2, 117.0]}, {"atom": "Ga76", "isotope": "Ga-69", "isotropic": -103.5, "principal_values": [-109.2, -105.3, -95.8]}, {"atom": "Ga110", "isotope": "Ga-69", "isotropic": -105.2, "principal_values": [-106.7, -106.4, -102.6]}, {"atom": "Ga120", "isotope": "Ga-69", "isotropic": -104.5, "principal_values": [-106.5, -105.1, -101.9]}], "localised_orbitals": [{"eV": 1.31, "spin": "up", "filling": 1.0, "share_on_the_near_atoms": 0.83, "largest_shares": {"N121": 0.37, "N103": 0.18, "N92": 0.18}}, {"eV": 1.36, "spin": "down", "filling": 1.0, "share_on_the_near_atoms": 0.84, "largest_shares": {"N121": 0.39, "N92": 0.18, "N103": 0.16}}, {"eV": 1.49, "spin": "up", "filling": 1.0, "share_on_the_near_atoms": 0.79, "largest_shares": {"N103": 0.34, "N92": 0.34}}, {"eV": 1.55, "spin": "down", "filling": 1.0, "share_on_the_near_atoms": 0.8, "largest_shares": {"N103": 0.36, "N92": 0.33}}, {"eV": 3.06, "spin": "down", "filling": 0.0, "share_on_the_near_atoms": 0.83, "largest_shares": {"N91": 0.69}}], "included_correction_for_periodic_images_eV": 0.46, "near_atoms_angstrom": {"N92": [1.94, 0.59, -0.7], "N103": [-1.5, 1.38, -0.79], "N91": [-0.45, -2.02, -0.73], "N121": [-0.05, -0.04, 2.3], "Ga137": [1.71, 0.5, 2.45], "Al148": [-1.34, 1.21, 2.5], "Ga118": [-0.92, 2.98, -0.06], "Ga107": [3.05, -0.74, -0.06], "Ga77": [1.77, 0.51, -2.55], "Ga120": [-2.21, -2.24, -0.01], "Al115": [-3.05, 0.79, -0.09], "Al88": [-1.33, 1.29, -2.57], "Al108": [2.23, 2.25, -0.08], "Ga76": [-0.42, -1.73, -2.63], "Ga110": [0.97, -3.09, 0.03], "N61": [-0.02, 0.05, -3.25], "Ga136": [-0.39, -1.84, 2.67], "O163": [-1.44, 1.34, 4.37], "O152": [1.64, 0.73, 4.49], "Al196": [0.23, 1.73, 5.06], "O153": [0.76, 3.26, 4.21], "Al276": [0.49, 4.67, 5.24], "O181": [0.43, 1.68, 6.83], "O234": [-0.72, 3.85, 6.17], "Al189": [-2.5, 4.06, 6.25], "Al209": [-0.49, 3.06, 7.79]}}, "change of HSE06's formation energy in a cell of twice the area, eV": 0.02}, {"charge": "−3", "formation_energy_eV": {"HSE06": 15.29, "HISS": 16.9, "r²SCAN": 13.54}, "in_HSE06": {"net_spin_moment_mu_B": 0, "atoms": [{"atom": "N91", "bonds_angstrom": {"Ga120": 1.841, "Ga76": 1.843, "Ga110": 1.845}, "bond_angles_degrees": [111.7, 115.0, 116.0], "iao_charge": -0.92, "iao_charge_in_the_clean_stack": -0.91}, {"atom": "N92", "bonds_angstrom": {"Al108": 1.792, "Ga107": 1.845, "Ga77": 1.852}, "bond_angles_degrees": [112.0, 114.6, 118.2], "iao_charge": -0.99, "iao_charge_in_the_clean_stack": -0.96}, {"atom": "N103", "bonds_angstrom": {"Al88": 1.791, "Al115": 1.793, "Ga118": 1.843}, "bond_angles_degrees": [114.7, 114.9, 117.1], "iao_charge": -1.06, "iao_charge_in_the_clean_stack": -1.01}, {"atom": "N121", "bonds_angstrom": {"Al148": 1.802, "Ga137": 1.836, "Ga136": 1.864}, "bond_angles_degrees": [116.3, 119.6, 121.7], "iao_charge": -0.98, "iao_charge_in_the_clean_stack": -0.95}, {"atom": "Al196", "bonds_angstrom": {"O181": 1.788, "O152": 1.807, "O153": 1.829, "O163": 1.846}, "bond_angles_degrees": [95.8, 102.6, 104.6, 115.8, 116.4, 120.2], "iao_charge": 1.35, "iao_charge_in_the_clean_stack": 1.34}, {"atom": "O234", "bonds_angstrom": {"Al276": 1.732, "Al189": 1.783, "Al209": 1.808}, "bond_angles_degrees": [98.7, 127.1, 131.6], "iao_charge": -0.92, "iao_charge_in_the_clean_stack": -0.89}], "distances_across_the_defect_angstrom": {"N91–N92": 3.5, "N91–N103": 3.53, "N92–N103": 3.58, "N91–N121": 3.62, "N92–N121": 3.72, "N103–N121": 3.76}, "broken_bonds_angstrom": {"Al196–O234": 2.64}, "largest_move_of_a_host_atom_angstrom": {"within 5 Å": 0.41, "beyond": 0.26}, "localised_orbitals": [{"eV": 1.17, "spin": "both", "filling": 1.0, "share_on_the_near_atoms": 0.73, "largest_shares": {"N121": 0.33, "N103": 0.11, "N92": 0.1, "N91": 0.08}}, {"eV": 1.72, "spin": "both", "filling": 1.0, "share_on_the_near_atoms": 0.83, "largest_shares": {"N121": 0.4, "N103": 0.15, "N92": 0.14}}, {"eV": 1.94, "spin": "both", "filling": 1.0, "share_on_the_near_atoms": 0.81, "largest_shares": {"N92": 0.35, "N103": 0.28, "N91": 0.07}}, {"eV": 2.1, "spin": "both", "filling": 1.0, "share_on_the_near_atoms": 0.79, "largest_shares": {"N91": 0.49, "N103": 0.13}}], "included_correction_for_periodic_images_eV": 1.03, "near_atoms_angstrom": {"N91": [-0.42, -1.94, -0.69], "N92": [1.97, 0.61, -0.71], "N103": [-1.52, 1.41, -0.79], "N121": [-0.05, -0.02, 2.36], "Ga137": [1.71, 0.5, 2.44], "Ga120": [-2.12, -2.23, -0.04], "Al148": [-1.35, 1.22, 2.5], "Ga76": [-0.41, -1.75, -2.52], "Ga118": [-0.92, 2.99, -0.06], "Ga77": [1.75, 0.51, -2.54], "Ga107": [3.04, -0.75, -0.07], "Al115": [-3.04, 0.78, -0.09], "Al88": [-1.32, 1.29, -2.57], "Ga110": [0.9, -3.04, -0.02], "Al108": [2.24, 2.26, -0.08], "Ga136": [-0.38, -1.83, 2.64], "N61": [-0.02, 0.05, -3.25], "O163": [-1.44, 1.36, 4.38], "O152": [1.66, 0.73, 4.5], "Al196": [0.24, 1.71, 5.04], "O153": [0.75, 3.26, 4.21], "Al276": [0.48, 4.67, 5.23], "O181": [0.41, 1.69, 6.82], "O234": [-0.73, 3.89, 6.19], "Al189": [-2.5, 4.07, 6.24], "Al209": [-0.5, 3.06, 7.78]}}, "change of HSE06's formation energy in a cell of twice the area, eV": 0.01, "higher_forms_without_the_electronic_search": {"r²SCAN": [{"eV_higher": 0.82, "net_spin_moment_mu_B": 0, "new_bonds_angstrom": {"Al88–N91": 1.91, "Al88–N92": 1.92}, "broken_bonds_angstrom": {"N70–Al88": 3.96, "N73–Al88": 3.95, "Al196–O234": 2.56}}]}}], "agreement_of_the_functionals": {"formation_energies_of_one_sign": "8 of 8"}, "run_times": ["r²SCAN relaxation in our DFT code, 46 runs (284 to 285 atoms): 55 to 1,553 s each on 16 vCPUs (AMD EPYC, AMD EPYC 9755, Intel Xeon, Intel Xeon 6975P-C, Intel Xeon Platinum 8488C).", "search of the defect's forms with the learned potential PET-MAD, 2 runs (284 atoms): 296 to 548 s each on 16 vCPUs (AMD EPYC, Intel Xeon).", "r²SCAN single point with a search for lower states in our DFT code, 9 runs (284 to 285 atoms): 111 to 749 s each on 16 vCPUs (AMD EPYC, Intel Xeon).", "r²SCAN rough single points on the proposed forms in our DFT code, 7 runs (284 atoms): 160 to 513 s each on 16 vCPUs (Intel Xeon).", "relaxations with a learned potential, and not DFT, 16 runs (284 atoms): 8 to 39 s each on one shared H100.", "HSE06 relaxation in our DFT code, 5 runs (284 to 285 atoms): 322 to 751 s each on 16 vCPUs (AMD EPYC, Intel Xeon).", "HSE06 single point with a search for lower states in our DFT code (285 atoms): 36 s on one H200.", "HSE06 relaxation in our DFT code, 9 runs (284 atoms): 357 to 1,270 s each on 32 vCPUs (AMD EPYC, Intel Xeon).", "HSE06 single point with a search for lower states in our DFT code, 8 runs (284 atoms): 638 to 3,197 s each on 32 vCPUs (AMD EPYC, Intel Xeon).", "HISS single point with a search for lower states in our DFT code, 8 runs (284 atoms): 49 to 114 s each on one H100.", "HISS single point with a search for lower states in our DFT code (285 atoms): 59 s on one H200.", "TASK single point with a search for lower states in our DFT code, 8 runs (284 atoms): 12 to 30 s each on one H100.", "TASK single point with a search for lower states in our DFT code (285 atoms): 141 s on 16 vCPUs (AMD EPYC).", "HSE06 single point with a search for lower states in our DFT code, 13 runs (284 atoms): 36 to 137 s each on one H100.", "r²SCAN relaxation in our DFT code (285 atoms): 12 s on one H100.", "HSE06 relaxation in our DFT code (570 atoms): 31 s on one H200.", "HSE06 relaxation in our DFT code, 8 runs (569 atoms): 37 to 102 s each on one H100."]}